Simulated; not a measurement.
{"property": "core-level binding energies and their shifts (XPS)", "molecule": "MeSH", "molecule_name": "methanethiol", "structure_from": "One conformer of a single free molecule, which r²SCAN+rVV10 in our DFT code relaxed from the learned potential OrbMol's. Some such vapours are largely dimers, and some of these compounds may never have been made.", "series": ["Core levels of H2S and the thiols, RSH, as free molecules, changing the group R"], "definition": "A binding energy is the energy that takes one electron out of that atom's core shell, with the other electrons relaxed and the nuclei held, as in the main line of an X-ray photoelectron spectrum (XPS). It counts from the vacuum level. A shift is this line less the other, so that a positive one is a higher binding energy. Its initial-state part is the change in the depth of the shell's Kohn–Sham level without a hole, and its final-state part is the rest, which is negative where the hole is better screened. Satellites, multiplets and vibrations are left out.", "method": "Plane-wave PAW DFT in VASP 6.6.1, in r²SCAN, HSE06, RPBE and PBEsol, all on that one structure, with a cutoff of 450 eV, real-space projectors, Gaussian smearing of 0.05 eV and a cube 14 Å wide, with the Coulomb kernel cut off. The PAW files are C, S_GW and H. Each energy is the difference of two self-consistent total energies, with and without the hole (ΔSCF). The hole is spherical and has no spin, and the rest of the core is frozen. The runs have no spin. The electron leaves the molecule. With a hole the bands' fillings are held, with few or no empty bands, so VASP's warnings of too few bands and of their order are expected. The energy is minimised until a step gains under 3 meV, or for at most 40 steps (twice, if those still gain over 30), in PBEsol from the ground state's orbitals, and then in each other functional from the last one's. That aims at the state which grows out of the ground state, though where the hole pulls an empty level down, electrons can drift into it. Charges are Bader's, from critic2, and count the hole's own. They're only a rough guide to a shift, since a hole makes its atom's basin swell, and the border between two atoms of one element moves easily.", "scale": "The calculation gives only differences, so each functional is made to match one measured line of each element, which no shift depends on: C 1s at 290.84 eV in CH4 gas (as given by Wang and Chong, 2025); S 2p3/2 at 170.2 eV in H2S gas (as given by Jolly, 1980).", "known_errors": "Our lab check was on free molecules. r²SCAN missed 90 measured shifts between two gases or two atoms of one by 0.14 eV on average, or 7% of their mean size (HSE06 by 0.16 eV, RPBE by 0.21 eV and PBEsol by 0.17 eV), and by 0.8 at most, and had the right sign in 86 of the 86 of 0.2 eV or more. That met our own marks. On the molecules by which we chose the PAW files, r²SCAN's shifts differed on average from those of all-electron PySCF, whose whole core relaxes, by 0.05 eV for C (1%; 10 molecules; 0.03 eV in the final-state part alone) and 0.29 eV for S (6%; 6 molecules; 0.05 eV in the final-state part alone). A line also depends on its structure: bonds 0.02 Å shorter moved one molecule's Hf 4f by 0.22 eV.", "second_code": "PySCF repeated the shifts on the same structures, also with a spherical hole that has no spin, but always in the line's own shell, and with the whole core relaxed. Its r²SCAN has all electrons, scalar relativity (X2C), and Dyall's triple-zeta basis, with its core functions on the hole's atom. That missed 84 of our check's measured shifts by 0.14 eV on average, or 7%, where VASP's r²SCAN missed them by 0.13. Its CCSD(T) correlates the valence of a Hartree–Fock state, in which our own script holds the hole as a fixed potential. It has no relativity, and def2-TZVP, which is uncontracted on the hole's atom. That missed 59 of our check's measured shifts by 0.07 eV on average, or 3%, where VASP's r²SCAN missed them by 0.10.", "lines": [{"line": "C 1s", "atom": "C1", "which_is": "C bonded to 3 H and S", "atoms_like_it_with_itself": 1, "bond_lengths_ang": {"H": [1.09, 1.09, 1.09], "S": [1.81]}, "binding_energy_eV": {"r²SCAN": 291.6, "HSE06": 291.6, "RPBE": 291.54, "PBEsol": 291.61}, "shifts": [{"from": "free CH4's C bonded to 4 H", "eV": {"r²SCAN": 0.76, "HSE06": 0.76, "RPBE": 0.7, "PBEsol": 0.77}, "initial-state_part_in_r²SCAN_eV": 1.39, "final-state_part_in_r²SCAN_eV": -0.63}], "that_shift_in_PySCF": {"eV": {"r²SCAN": 0.75, "CCSD(T)": 0.66}}, "in_r²SCAN": {"bader_charge_without_and_with_the_hole_e": [-0.08, -1.11]}}, {"line": "S 2p3/2", "atom": "S2", "which_is": "S bonded to H and C", "atoms_like_it_with_itself": 1, "bond_lengths_ang": {"H": [1.34], "C": [1.81]}, "binding_energy_eV": {"r²SCAN": 169.46, "HSE06": 169.47, "RPBE": 169.45, "PBEsol": 169.5}, "shifts": [{"from": "free H2S's S bonded to 2 H", "eV": {"r²SCAN": -0.74, "HSE06": -0.73, "RPBE": -0.75, "PBEsol": -0.7}, "initial-state_part_in_r²SCAN_eV": -0.34, "final-state_part_in_r²SCAN_eV": -0.4}], "that_shift_in_PySCF": {"eV": {"r²SCAN": -0.74, "CCSD(T)": -0.71}}, "in_r²SCAN": {"bader_charge_without_and_with_the_hole_e": [0.07, 0.06]}}], "agreement_of_the_functionals": {"shifts_whose_sign_they_agree_on": 2, "shifts_whose_sign_they_disagree_on": 0, "their_mean_span": "0.06 eV, or 8% of the shifts' mean size"}, "structure": {"about": "In Å. The atoms with lines are numbered.", "atoms": ["C1 0.00 0.00 0.00", "S2 1.66 -0.62 -0.37", "H -0.16 0.99 -0.43", "H -0.69 -0.70 -0.47", "H -0.19 0.01 1.07", "H 2.34 0.35 0.27"]}, "run_times": ["a molecule's ground state and core hole in PySCF, in r²SCAN, 2 runs (6 atoms): 21 to 53 s each on 16 vCPUs (AMD EPYC, Intel Xeon).", "a molecule's ground state and core hole in PySCF, in CCSD(T), 2 runs (6 atoms): 15 to 34 s each on 16 vCPUs (AMD EPYC, Intel Xeon)."]}